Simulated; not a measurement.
{"property": "hyperfine couplings of a paramagnetic defect, as ESR and ENDOR would see them", "host": "wurtzite ZnO", "formula": "ZnO", "defect": "N on a site of O next to Na on a site of Zn", "symbol": "N_O–Na_Zn", "charge": 2, "spin_S": "1", "method": "Every coupling is calculated by DFT, and not measured, in the plane-wave PAW program VASP 6.6.1 (a patched build), with the tensors as in Szász, Hornos, Marsman and Gali (Phys. Rev. B 88, 075202). Each is under its method's name: the screened hybrid HSE06; DD-PBE0, an unscreened hybrid with a share of 1/ε∞ = 0.229 of exact exchange (with ε∞ from r²SCAN in our DFT code); the meta-GGA r²SCAN; or the GGA PBEsol. With less exact exchange a trapped carrier tends to spread further. The cell has 140 sites, on r²SCAN's lattice from our DFT code, with the Γ point alone, a cutoff of 400 eV and the PAW files N, Na_pv, O and Zn_GW. The starting structure and the spin came from an earlier search over sites, shapes and spins, in r²SCAN and HSE06 in our DFT code. HSE06 relaxed it at that spin, aiming at forces under 0.05 eV/Å. Each method was then made self-consistent at that one structure and spin, from HSE06's orbitals. To show the one k-point's error, which is probably smaller in the hybrids, PBEsol was also run on a 2×2×2 Monkhorst–Pack mesh. The contact term includes VASP's perturbative term for the core's polarisation at N and O, which VASP finds with a GGA's potential in every method. It leaves out the frozen core's polarisation at Na and Zn. The calculation is scalar-relativistic, with no spin–orbit coupling, and so has no g shift and no orbital term. It has no vibrations either. Nuclear spins, moments and abundances are from EasySpin's table, after Stone (IAEA INDC(NDS)-0658 and 0650). For Zn the quadrupole moment is from Stone's later table (INDC(NDS)-0833).", "lab_check": "For nuclei other than transition-metal guests' own, the method passed its check against 73 measured couplings of 45 centres: HSE06's median error in a coupling's size was 7%, with 65 within 30%. DD-PBE0's was 7%, r²SCAN's 10% and PBEsol's 19%. HSE06's median error in 16 measured quadrupole couplings' sizes was 8%, and 58 of 71 centres had the point group of their source's model. Signs weren't checked, and many of the measured values were read from abstracts or from others' tables. Another 8 measured centres have no finished calculation.", "known_error": "In tests in HSE06 on a few centres, the largest coupling of the atom with the most spin changed by up to 7% in a cell twice as large (5 centres, in SiC, AlN, Si₃N₄ and HfO₂), by up to 3% with a higher cutoff and finer grids (9 centres), and by under 1% when relaxed further (10). In the first two of those tests, weaker couplings changed by up to 11% and 6%. All of those were at the Γ point. For five more centres in smaller cells of InGaZnO₄, In₂O₃ and ZnO, three of them at a mean-value point, the higher cutoff and finer grids changed none by over 4%. In narrower gaps the spin reaches further, and the errors are larger: for Se⁺ in Si, in PBEsol, 512 sites on a mesh changed the nearest Si's coupling by about 20%, and a weaker one by over a factor of two. Each PAW file was tested on a few small radicals or free ions, against all-electron X2C in PySCF in the same functional, with the coupling's operator by our own code. Each isotope below has VASP's error in a for the worst test with s-like spin, and for the worst with pure p or d spin, whose a comes from polarisation alone, where there was such a test. Those errors are percentages of the all-electron HSE06 value, and a positive one lies on the side away from zero. With p or d spin, much of r²SCAN's and PBEsol's difference from HSE06 in a is this error in the core's treatment, so b and the atoms' spins compare the functionals more fairly. The field gradients weren't tested in that way. Quadrupole couplings of B, Zn, Ga, Ge and In may be somewhat off. Searching 61 defects again, with three times the random moves, found a lower state at 7 of their 183 stable charges (4%).", "definitions": "Couplings are for H = S·A·I, with the state's whole spin S, and include the sign of the isotope's magnetic moment. The isotropic part a is the contact term. The axial part b is half of the dipolar principal value of largest size, so an axial tensor has a + 2b along its axis and a − b across it. At g = 2, 28.0 MHz splits a line by 1 mT. Vzz is the electric field gradient's principal value of largest size, and η is |Vxx − Vyy|/|Vzz|. In the methods other than HSE06, b and Vzz are from the principal values whose axes lie nearest to HSE06's. An atom's spin is the net spin, in electrons, of all the space that is nearer to it than to any other atom, so a vacancy's is shared among its neighbours. The parts by angular momentum are those within its PAW sphere, which misses much of a diffuse orbital and can take in some of a neighbour's. Places are in Å from the defect's middle. They and the axes are in the Cartesian frame of the primitive cell below. A small v is a vacancy.", "structure_in_HSE06": {"in_words": "One N lies 0.40 Å from a 4-fold site of O, with 1 O at 1.25 Å, 2 Zn at 2.08 to 2.10 Å and 1 Na at 2.77 Å. One Na lies 0.74 Å from a 4-fold site of Zn, with 3 O at 2.13 to 2.21 Å and 1 N at 2.77 Å. A 4-fold site of O is empty, 3.37 Å from the N and 1.65 Å from the Na. Those two atoms are 2.77 Å apart. Of the host's other atoms, these have drawn apart: Zn–O from 1.98 to 2.77 Å and Zn–O from 1.97 to 3.00 Å.", "atoms_as_element_x_y_z_spin": ["N 0.80 1.76 -0.43 1.16", "Na 0.32 -0.76 0.60 0.01", "O -0.24 1.31 0.09 0.60", "Zn 2.31 2.82 0.53 0.05", "Zn 0.56 1.83 -2.51 0.05", "O 2.24 -1.12 -0.24 0.01", "O 0.48 -0.09 2.64 0.00", "Zn -3.16 0.20 0.62 0.00", "Zn -1.15 -3.41 0.61 0.00", "Zn -1.11 -0.99 -2.76 0.00"]}, "spin_on_all_atoms_by_element": {"HSE06": {"N": 1.16, "Na": 0.01, "O": 0.71, "Zn": 0.12}, "DD-PBE0": {"N": 1.16, "Na": 0.01, "O": 0.71, "Zn": 0.13}, "r²SCAN": {"N": 1.13, "Na": 0.01, "O": 0.72, "Zn": 0.14}, "PBEsol": {"N": 1.06, "Na": 0.01, "O": 0.75, "Zn": 0.18}, "PBEsol on the mesh": {"N": 1.06, "Na": 0.01, "O": 0.75, "Zn": 0.18}}, "isotopes": {"¹⁴N": {"I": "1", "γ/2π_MHz/T": 3.078, "Q_barn": 0.02044, "natural_abundance_percent": 99.632, "tests_on_radicals": {"with s-like spin": {"all_electron_a_in_HSE06_MHz": 127, "VASP's_error_percent": {"HSE06": 2, "r²SCAN": 13, "PBEsol": 5}}, "with pure p spin": {"all_electron_a_in_HSE06_MHz": 26.2, "VASP's_error_percent": {"HSE06": 6, "r²SCAN": 67, "PBEsol": 22}}, "VASP's_error_in_b_in_HSE06_percent": 3}}, "²³Na": {"I": "3/2", "γ/2π_MHz/T": 11.269, "Q_barn": 0.104, "natural_abundance_percent": 100.0, "tests_on_radicals": {"with s-like spin": {"all_electron_a_in_HSE06_MHz": 877, "VASP's_error_percent": {"HSE06": -3, "r²SCAN": -13, "PBEsol": -3}}}}, "¹⁷O": {"I": "5/2", "γ/2π_MHz/T": -5.774, "Q_barn": -0.0256, "natural_abundance_percent": 0.038, "tests_on_radicals": {"with s-like spin": {"all_electron_a_in_HSE06_MHz": -275, "VASP's_error_percent": {"HSE06": 3, "r²SCAN": 15, "PBEsol": 6}}, "with pure p spin": {"all_electron_a_in_HSE06_MHz": -58.8, "VASP's_error_percent": {"HSE06": 5, "r²SCAN": 69, "PBEsol": 19}}, "VASP's_error_in_b_in_HSE06_percent": 2}}, "⁶⁷Zn": {"I": "5/2", "γ/2π_MHz/T": 2.669, "Q_barn": 0.122, "natural_abundance_percent": 4.1, "tests_on_radicals": {"with s-like spin": {"all_electron_a_in_HSE06_MHz": 577, "VASP's_error_percent": {"HSE06": -2, "r²SCAN": -1, "PBEsol": 0}}, "VASP's_error_in_b_in_HSE06_percent": 3}}}, "about_the_shells": "No symmetry was imposed on the runs. The approximate point group has those of the crystal's operations that keep the nearby atoms within 0.07 Å (0.2 Å in a flexible network, if its bonds match), and the main spins and their couplings within 15%, in HSE06 or on a mesh if one was run. Spins and tensors are averaged over it, since the supercell and its k-point often have less symmetry than the defect. Where they split like nuclei by more than that, the group found is too low. A shell is the nuclei of one element that lie about as far from the defect's middle and whose principal values match within about 5% of the largest, by symmetry or by chance. Its values are their mean, and its place, neighbours and axis are those of one of them. Only the defect's own atoms, those with the most spin and the most strongly coupled are given, and none that lies nearly as close to the defect's image in the next cell. The values are for one frozen structure, whose spin can be gathered on fewer atoms than ESR finds. A real centre that hops or tunnels between like distortions shows their average, and one on another of the host's sites may differ.", "approximate_point_group": "C1", "shells": [{"nucleus": "¹⁴N", "count": 1, "role": "the defect's own and the one with the most spin in HSE06", "place_Å": "0.80 1.76 -0.43", "neighbours": "1 O at 1.25 Å, 2 Zn at 2.08 to 2.10 Å and 1 Na at 2.77 Å", "spin_on_each_atom": {"HSE06": 1.163, "DD-PBE0": 1.157, "r²SCAN": 1.129, "PBEsol": 1.063, "PBEsol on the mesh": 1.061}, "spin_in_its_sphere_in_HSE06": {"s": 0.028, "p": 0.787}, "isotropic_a_MHz": {"HSE06": 19.3, "DD-PBE0": 18.4, "r²SCAN": 35.8, "PBEsol": 12.9, "PBEsol on the mesh": 12.7}, "core's_part_of_a_in_HSE06_MHz": -32.2, "axial_b_MHz": {"HSE06": -16.8, "DD-PBE0": -16.7, "r²SCAN": -16.5, "PBEsol": -14.8, "PBEsol on the mesh": -14.7}, "principal_values_in_HSE06_MHz": [43.3, 28.8, -14.2], "axis_of_b_in_HSE06": "0.83 0.39 -0.41", "quadrupole_coupling_eQVzz/h_MHz": {"HSE06": 1.91, "DD-PBE0": 1.92, "r²SCAN": 2.12, "PBEsol": 2.03, "PBEsol on the mesh": 1.99}, "η_in_HSE06": 0.44}, {"nucleus": "²³Na", "count": 1, "role": "the defect's own", "place_Å": "0.32 -0.76 0.60", "from_the_nearest_atom_with_the_most_spin_Å": 2.77, "neighbours": "3 O at 2.13 to 2.21 Å and 1 N at 2.77 Å", "spin_on_each_atom": {"HSE06": 0.006, "DD-PBE0": 0.006, "r²SCAN": 0.007, "PBEsol": 0.01, "PBEsol on the mesh": 0.01}, "spin_in_its_sphere_in_HSE06": {"s": 0.001, "p": 0.001}, "isotropic_a_MHz": {"HSE06": 3.47, "DD-PBE0": 3.64, "r²SCAN": 4.14, "PBEsol": 6.15, "PBEsol on the mesh": 6.0}, "axial_b_MHz": {"HSE06": 1.29, "DD-PBE0": 1.3, "r²SCAN": 1.26, "PBEsol": 1.34, "PBEsol on the mesh": 1.34}, "principal_values_in_HSE06_MHz": [6.05, 2.41, 1.94], "axis_of_b_in_HSE06": "-0.29 0.92 -0.27", "quadrupole_coupling_eQVzz/h_MHz": {"HSE06": -6.59, "DD-PBE0": -6.58, "r²SCAN": -6.26, "PBEsol": -6.09, "PBEsol on the mesh": -6.04}, "η_in_HSE06": 0.47}, {"nucleus": "¹⁷O", "count": 1, "place_Å": "-0.24 1.31 0.09", "from_the_nearest_atom_with_the_most_spin_Å": 1.25, "neighbours": "1 N at 1.25 Å, 1 Zn at 2.11 Å and 1 Na at 2.21 Å", "spin_on_each_atom": {"HSE06": 0.602, "DD-PBE0": 0.601, "r²SCAN": 0.59, "PBEsol": 0.587, "PBEsol on the mesh": 0.588}, "spin_in_its_sphere_in_HSE06": {"s": 0.01, "p": 0.494}, "isotropic_a_MHz": {"HSE06": -28.0, "DD-PBE0": -26.2, "r²SCAN": -41.4, "PBEsol": -10.3, "PBEsol on the mesh": -10.3}, "core's_part_of_a_in_HSE06_MHz": 45.7, "axial_b_MHz": {"HSE06": 28.2, "DD-PBE0": 28.1, "r²SCAN": 27.6, "PBEsol": 26.2, "PBEsol on the mesh": 26.3}, "principal_values_in_HSE06_MHz": [-68.3, -44.1, 28.4], "axis_of_b_in_HSE06": "0.84 0.38 -0.40", "quadrupole_coupling_eQVzz/h_MHz": {"HSE06": -7.13, "DD-PBE0": -7.12, "r²SCAN": -7.24, "PBEsol": -6.85, "PBEsol on the mesh": -6.78}, "η_in_HSE06": 0.17}, {"nucleus": "⁶⁷Zn", "count": 1, "place_Å": "2.31 2.82 0.53", "from_the_nearest_atom_with_the_most_spin_Å": 2.08, "neighbours": "3 O at 1.93 Å and 1 N at 2.08 Å", "spin_on_each_atom": {"HSE06": 0.051, "DD-PBE0": 0.052, "r²SCAN": 0.056, "PBEsol": 0.066, "PBEsol on the mesh": 0.066}, "spin_in_its_sphere_in_HSE06": {"s": 0.004, "p": 0.02, "d": 0.023}, "isotropic_a_MHz": {"HSE06": 6.72, "DD-PBE0": 6.9, "r²SCAN": 6.04, "PBEsol": 11.4, "PBEsol on the mesh": 12.1}, "axial_b_MHz": {"HSE06": 3.27, "DD-PBE0": 3.31, "r²SCAN": 3.53, "PBEsol": 3.77, "PBEsol on the mesh": 3.77}, "principal_values_in_HSE06_MHz": [13.3, 3.83, 3.08], "axis_of_b_in_HSE06": "0.80 0.51 0.31", "quadrupole_coupling_eQVzz/h_MHz": {"HSE06": 25.3, "DD-PBE0": 25.3, "r²SCAN": 25.0, "PBEsol": 24.5, "PBEsol on the mesh": 24.2}, "η_in_HSE06": 0.15}, {"nucleus": "⁶⁷Zn", "count": 1, "place_Å": "0.56 1.83 -2.51", "from_the_nearest_atom_with_the_most_spin_Å": 2.1, "neighbours": "3 O at 1.92 to 1.94 Å and 1 N at 2.10 Å", "spin_on_each_atom": {"HSE06": 0.053, "DD-PBE0": 0.054, "r²SCAN": 0.058, "PBEsol": 0.068, "PBEsol on the mesh": 0.068}, "spin_in_its_sphere_in_HSE06": {"s": 0.003, "p": 0.021, "d": 0.026}, "isotropic_a_MHz": {"HSE06": 4.64, "DD-PBE0": 4.76, "r²SCAN": 3.63, "PBEsol": 8.63, "PBEsol on the mesh": 9.15}, "axial_b_MHz": {"HSE06": 3.55, "DD-PBE0": 3.6, "r²SCAN": 3.83, "PBEsol": 4.08, "PBEsol on the mesh": 4.08}, "principal_values_in_HSE06_MHz": [11.7, 1.18, 0.99], "axis_of_b_in_HSE06": "0.10 -0.01 1.00", "quadrupole_coupling_eQVzz/h_MHz": {"HSE06": 28.2, "DD-PBE0": 28.2, "r²SCAN": 28.0, "PBEsol": 27.4, "PBEsol on the mesh": 27.1}, "η_in_HSE06": 0.17}, {"nucleus": "¹⁷O", "count": 1, "place_Å": "2.12 4.61 -0.17", "from_the_nearest_atom_with_the_most_spin_Å": 3.15, "neighbours": "4 Zn at 1.93 to 1.98 Å", "spin_on_each_atom": {"HSE06": 0.015, "DD-PBE0": 0.015, "r²SCAN": 0.018, "PBEsol": 0.021, "PBEsol on the mesh": 0.021}, "spin_in_its_sphere_in_HSE06": {"s": 0.001, "p": 0.012}, "isotropic_a_MHz": {"HSE06": -3.7, "DD-PBE0": -3.74, "r²SCAN": -4.52, "PBEsol": -4.77, "PBEsol on the mesh": -5.08}, "core's_part_of_a_in_HSE06_MHz": 0.98, "axial_b_MHz": {"HSE06": -1.47, "DD-PBE0": -1.49, "r²SCAN": -1.71, "PBEsol": -1.81, "PBEsol on the mesh": -1.76}, "principal_values_in_HSE06_MHz": [-6.63, -2.26, -2.2], "axis_of_b_in_HSE06": "0.48 0.88 -0.05", "quadrupole_coupling_eQVzz/h_MHz": {"HSE06": -0.52, "DD-PBE0": -0.52, "r²SCAN": -0.48, "PBEsol": -0.49, "PBEsol on the mesh": -0.51}, "η_in_HSE06": 0.11}, {"nucleus": "¹⁷O", "count": 1, "place_Å": "2.19 2.78 -2.84", "from_the_nearest_atom_with_the_most_spin_Å": 2.96, "neighbours": "4 Zn at 1.92 to 1.98 Å", "spin_on_each_atom": {"HSE06": 0.016, "DD-PBE0": 0.017, "r²SCAN": 0.02, "PBEsol": 0.023, "PBEsol on the mesh": 0.023}, "spin_in_its_sphere_in_HSE06": {"s": 0.001, "p": 0.014}, "isotropic_a_MHz": {"HSE06": -3.13, "DD-PBE0": -3.15, "r²SCAN": -3.77, "PBEsol": -3.67, "PBEsol on the mesh": -3.81}, "core's_part_of_a_in_HSE06_MHz": 1.17, "axial_b_MHz": {"HSE06": -1.52, "DD-PBE0": -1.55, "r²SCAN": -1.75, "PBEsol": -1.89, "PBEsol on the mesh": -1.87}, "principal_values_in_HSE06_MHz": [-6.18, -1.77, -1.45], "axis_of_b_in_HSE06": "0.67 0.39 -0.63", "quadrupole_coupling_eQVzz/h_MHz": {"HSE06": -0.81, "DD-PBE0": -0.81, "r²SCAN": -0.78, "PBEsol": -0.77, "PBEsol on the mesh": -0.8}, "η_in_HSE06": 0.85}, {"nucleus": "¹⁷O", "count": 1, "place_Å": "3.78 1.79 -0.17", "from_the_nearest_atom_with_the_most_spin_Å": 2.99, "neighbours": "4 Zn at 1.93 to 1.98 Å", "spin_on_each_atom": {"HSE06": 0.014, "DD-PBE0": 0.014, "r²SCAN": 0.017, "PBEsol": 0.02, "PBEsol on the mesh": 0.02}, "spin_in_its_sphere_in_HSE06": {"s": 0.001, "p": 0.011}, "isotropic_a_MHz": {"HSE06": -3.05, "DD-PBE0": -3.07, "r²SCAN": -3.64, "PBEsol": -3.83, "PBEsol on the mesh": -4.05}, "core's_part_of_a_in_HSE06_MHz": 0.92, "axial_b_MHz": {"HSE06": -1.4, "DD-PBE0": -1.42, "r²SCAN": -1.62, "PBEsol": -1.74, "PBEsol on the mesh": -1.72}, "principal_values_in_HSE06_MHz": [-5.84, -1.69, -1.62], "axis_of_b_in_HSE06": "0.99 0.02 -0.14", "quadrupole_coupling_eQVzz/h_MHz": {"HSE06": -0.62, "DD-PBE0": -0.62, "r²SCAN": -0.6, "PBEsol": -0.58, "PBEsol on the mesh": -0.59}, "η_in_HSE06": 0.27}], "zero_field_splitting": {"about": "It's for H = D(Sz² − S(S+1)/3) + E(Sx² − Sy²), and has only the electrons' magnetic dipole interaction, in one spin-polarised determinant. That leaves out spin–orbit coupling, which matters beside heavier atoms, or where two spins share one atom or a diatomic. It isn't corrected for spin contamination, which can change it by tens of per cent. A D or an E under about 150 MHz can be wholly the supercell's, and where E is near D/3, D's sign means little. Unless symmetry makes it zero, a small E beside a large D is rough, and is given only as a bound. It missed its check against 8 measured centres in diamond, SiC and h-BN: HSE06's median error in D's size was 42%, with 6 too large, and PBEsol's was 23%.", "D_MHz": {"HSE06": 34119, "DD-PBE0": 33740, "r²SCAN": 33471, "PBEsol": 27363}, "size_of_E_MHz": {"HSE06": "under 280", "DD-PBE0": "under 280", "r²SCAN": "under 390", "PBEsol": "under 270"}, "axis_in_HSE06": "0.83 0.39 -0.40"}, "agreement_between_methods": {"about": "Each is against HSE06. The overlap is 1 − Σ|s − s′|/Σ(|s| + |s′|) over all atoms, and is 1 where their spins are the same. The counts and the mean are over the shells above that have a principal value of 5 MHz or more in HSE06, and the mean is of the changes' sizes, in the principal value whose axis lies nearest to that of HSE06's largest. DD-PBE0 has nearly HSE06's share of exact exchange in this host, so their agreement is little test.", "DD-PBE0": {"overlap_of_the_atoms'_spins": 1.0, "shells_with_the_same_sign_of_a": "8 of 8", "same_strongest_shell": true, "mean_change_in_the_largest_principal_value_percent": 2}, "r²SCAN": {"overlap_of_the_atoms'_spins": 0.98, "shells_with_the_same_sign_of_a": "8 of 8", "same_strongest_shell": true, "mean_change_in_the_largest_principal_value_percent": 16}, "PBEsol": {"overlap_of_the_atoms'_spins": 0.94, "shells_with_the_same_sign_of_a": "8 of 8", "same_strongest_shell": true, "mean_change_in_the_largest_principal_value_percent": 32}}, "host_crystal": {"space_group": "P6_3mc", "primitive_cell_Å": ["3.2354 0.0000 0.0000", "-1.6177 2.8020 0.0000", "0.0000 0.0000 5.2115"], "supercell_matrix": [[2, 4, -1], [1, -3, -1], [-4, -3, -1]], "nearest_image_Å": 12.4}, "run_times": ["a rough start in PBEsol or PBEsol+U, an HSE06 relaxation, and the couplings in HSE06 and then in the three other methods, and in PBEsol on a mesh, in VASP (140 atoms): 6,892 s on 32 vCPUs (AMD EPYC)."]}